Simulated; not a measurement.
{"formula": "Cs2RbKF4", "space_group": "P2/m", "property": "band gap", "method": {"name": "HSE06, without phonons or spin–orbit coupling, but for the values that name the coupling", "program": "dft"}, "notes": ["Coordinates of k are in the reciprocal axes of the conventional cell."], "values": {"band_gap_eV": 7.48, "gap_type": "indirect", "valence_top_at": "zone-boundary point k = (0.5, 0.5, −0.5)", "conduction_bottom_at": "Γ", "least_direct_gap_eV": 7.53, "least_direct_gap_at": "Γ", "band_gap_with_spin_orbit_eV": 7.45}, "structure": {"cell": {"a": 7.029, "b": 4.058, "c": 7.059, "beta": 109.35}, "sites": [["Cs", "1a", 0, 0, 0], ["Cs", "1e", 0.5, 0.5, 0], ["Rb", "1f", 0, 0.5, 0.5], ["K", "1g", 0.5, 0, 0.5], ["F", "2m", 0.2495, 0, 0.7275], ["F", "2n", 0.2645, 0.5, 0.2752]], "relaxed_in": "r²SCAN", "starting_structure": "a calculated one from the Alexandria database"}, "ground_state": {"method": "r²SCAN", "program": "dft", "energy_above_hull_meV_per_atom": 17, "band_gap_eV": 6.3, "magnetic_order": "none"}, "notes_on_the_results": {"notes": ["The gap with spin–orbit coupling is HSE06's, less the 0.03 eV that the coupling takes from the gap in r²SCAN on this structure."], "on_the_method": {"known_error": "In our tests on 19 halides to which it gave over 6 eV, HSE06 was 2 eV narrower than the measured gap on average."}}, "run_times": {"this_property": ["HSE06 single point with band energies (8 atoms, 45 k-points, bands at 7 k-points): 11 s on 16 vCPUs (Intel Xeon).", "r²SCAN+SOC single point with band energies (8 atoms, 54 k-points, with a search for the band edges over many further k-points): 12 s on 16 vCPUs (Intel Xeon).", "Together these used 6.1 vCPU-minutes.", "Of these, the runs added for a study of the band edges with spin–orbit coupling (methods run: r²SCAN+SOC) used 3.2 vCPU-minutes.", "A calculation may also rest on runs that weren't added for it."]}}